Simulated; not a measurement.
{"formula": "Sr4CoSbO8", "space_group": "Cmmm", "property": "magnetic ordering temperature, exchange couplings and magnons", "method": {"name": "r²SCAN+U (U = 2.3 eV on Co) fit to collinear orders' energies, with a classical Monte Carlo", "program": "The DFT code and UppASD 6.0.2", "known_error": "On oxides and fluorides with a U it was mostly too low, and came within a quarter of the measured ordering temperature for 7 of 9 in our first test but only 1 of 11 in a second, where it gave 0.1 to 2 times the measured one, and it was far too high for a ferromagnetic iodide."}, "notes": ["These values belong to the calculated collinear order, which may well not be the real one, and another order would have others.", "The couplings are from the energies of collinear orders, with the relaxed crystal held. 10 runs were made, in cells of up to 28 atoms. The k-meshes have 24 points.", "They are fitted to E = −Σ J e·e over pairs of unit vectors, so a positive J favours parallel spins. There are 5 couplings, out to 8.8 Å, which take in those of longer bonds. They have as many terms as there are energies, so nothing tests the fit.", "The Curie–Weiss temperature is much rougher than an ordering temperature, and can have the wrong sign where couplings compete.", "A coupling's neighbours are the number of such pairs that an atom of its first site has, on average.", "With the same couplings, quantum spins S would have mean-field and Curie–Weiss temperatures (S + 1)/S times as large as these classical ones.", "With a U the couplings and magnons may still be too strong. Classical spins order too low, which can hide that in the temperature.", "The values leave out spin–orbit coupling.", "The remaining notes are on the crystal's structure and ground state.", "In our tests on oxides, the gap in r²SCAN with a U missed measured ones by 0.5 eV on average, and was about as often too wide as too narrow.", "r²SCAN+U can choose the wrong magnetic order, or give one to a crystal that really has none."], "caution": "Some of these results are doubtful; see the notes after them.", "structure": {"cell": {"a": 5.641, "b": 12.405, "c": 5.635}, "sites": [["Sr", "4i", 0, 0.3553, 0], ["Sr", "4j", 0, 0.142, 0.5], ["Co", "2a", 0, 0, 0], ["Sb", "2c", 0.5, 0, 0.5], ["O", "4i", 0, 0.1568, 0], ["O", "4j", 0, 0.3383, 0.5], ["O", "8o", 0.2547, 0, 0.2549]], "relaxed_in": "r²SCAN+U (U = 2.3 eV on Co)", "starting_structure": "a calculated one, made by putting other elements into a structure from the Materials Project or the Crystallography Open Database and relaxing it with the learned potential PET-OMat"}, "values": {"neel_temperature_K": 33, "mean_field_temperature_K": 78, "curie_weiss_temperature_K": -73, "model_keeps_the_order": true, "magnon_bandwidth_meV": 11, "fastest_magnon_speed_km_per_s": 6.2, "mean_spins_with_what_they_induce_μB": {"Co": 4.0}, "chief_couplings": [{"pair": "Co–Co", "distance_Å": 5.64, "neighbours": 4, "spins": "opposed", "J_meV": -4.82}, {"pair": "Co–Co", "distance_Å": 6.81, "neighbours": 4, "spins": "half opposed", "J_meV": -0.05}, {"pair": "Co–Co", "distance_Å": 7.97, "neighbours": 4, "spins": "parallel", "J_meV": 0.23}, {"pair": "Co–Co", "distance_Å": 8.84, "neighbours": 8, "spins": "half opposed", "J_meV": -0.03}]}, "ground_state": {"method": "r²SCAN+U", "program": "dft", "energy_above_hull_meV_per_atom": 0, "magnetic_order": "antiferromagnetic", "kind_of_order_is_decided_in_this_method": false}, "notes_on_the_results": {"notes": ["All of one atom's couplings add up to: Co +20.2 meV. In such a sum each counts as positive where it favours this order. In the model, parallel spins lie 20 meV per spin above this order, with the structure held.", "In the model this order is stable against every small turn, so no spiral, canting or other order lies lower.", "In one direction its order has next to no stiffness, since its layers or chains are hardly coupled or since couplings cancel, and a lone layer or chain of such spins never quite orders. So the Monte Carlo's figure is only an estimate: the temperature at which the order spreads across the finite sample that was simulated, or across one of its layers. Whether and where the real crystal orders would depend on its anisotropy and on quantum fluctuations, which are left out.", "The magnons are from linear spin-wave theory without anisotropy. The long waves' speed in the slowest direction couldn't be settled."]}, "run_times": {"this_property": ["r²SCAN+U single point, 4 runs (28 atoms, 24 k-points, spin-polarised): 8 to 43 s each on 16 vCPUs, summing to 77 s.", "r²SCAN+U single point, 6 runs (28 atoms, 24 k-points, spin-polarised): 25 to 39 s each on 4 vCPUs (AMD EPYC), summing to 3.2 min.", "UppASD, classical Heisenberg Monte Carlo temperature scan with the model's ground state and spin waves (2 spins and 20 couplings per cell, supercells of some thousands of spins): 22 s on 16 vCPUs (Intel Xeon).", "Together these used 39 vCPU-minutes."]}}